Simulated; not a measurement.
{"formula": "NbO2", "space_group": "P4_2/mnm", "property": "dilute substitutional solute", "of": {"solute": "Cu"}, "method": {"name": "r²SCAN supercell, relaxed in a fixed cell and corrected for its strain", "program": "dft", "known_error": "In pure non-magnetic metals, plain r²SCAN missed 22 measured heats of solution by 0.13 eV on average and up to 0.5, 32 changes of volume by 0.6 Å³ and up to 3.8, with transition metals' the worst, and 18 bindings with a vacancy by 0.07 eV and up to 0.2, and all three heats at saturation were 0.3 to 0.7 eV too high; no compound was checked."}, "notes": ["One atom of Cu took the place of one of Nb or O in a supercell of 72 atoms that repeats every 9.9 Å, and the atoms were relaxed in the fixed cell. Each of two unlike sites was calculated.", "The remaining notes are on the crystal's structure and ground state.", "A real form can lie above another if it is made at high pressure or temperature. DFT can also misrank two forms, as r²SCAN puts rutile above anatase, and hcp Co above bcc."], "structure": {"cell": {"a": 4.94, "c": 2.895}, "sites": [["Nb", "2a", 0, 0, 0], ["O", "4f", 0.2873, 0.2873, 0]], "relaxed_in": "r²SCAN", "starting_structure": "a calculated one from the Materials Project"}, "values": {"heat_of_solution_from_its_element_eV": null, "heat_of_solution_at_saturation_eV": null, "change_of_volume_Å3_per_solute_atom": null}, "ground_state": {"method": "r²SCAN", "program": "dft", "energy_above_hull_meV_per_atom": 51, "magnetic_order": "none"}, "notes_on_the_results": {"notes": ["With the Cu on Nb, a check fails. The crystal itself has a lower form, into which the defect lets it relax. With the atom put back, the supercell of 72 atoms relaxes to 11 meV per atom under the crystal, or 0.83 eV in all. There Nb has moved furthest, by 0.19 Å, and to within 0.1 Å the space group is C2/c. So the numbers below are only as calculated, and none counts as a value.", "Its heat of solution on Nb is 1.70 eV, counted from fcc Cu (space group Fm-3m). By these energies the host lies above a mixture of other phases, and so can't grow in equilibrium. The conditions that those would set stand in for its growth, with a chemical potential, counted from the element at 0 K, of −0.94 eV for Nb. The heat would be 3.48 eV on O. None of the compounds of Cu that were calculated would form first in that growth, so the heat at saturation is the same. The higher the heat at saturation, the less dissolves. The host lies 28 meV per atom above its competing phases of other formulas, and is taken as level with them for the chemical potentials, which is a convention: setting them by the host and some of those phases could move a heat by many times that much.", "With the Cu on Nb, relaxing moves the nearest atoms: 6 O by between 0.01 Å inwards and 0.28 Å outwards. The Cu ends 0.35 Å off the site, and as nearest neighbours has 6 O at 1.97 to 2.50 Å. By the cell's stress and the host's bulk modulus, each atom of Cu would shrink the crystal by 0.9 Å³, or 8% of a mean atom's volume. The solute is set against the supercell relaxed without it, which lies 0.83 eV under the undistorted crystal. The Cu itself has next to no moment. The cell has a net moment of 0.11 μB. The host's largest moments, up to 0.12 μB, are on 2 Nb at 5.7 Å from the solute's site. The heat is that of this magnetic state, though a real metal may screen such moments, and the functional may overstate them.", "With the Cu on O, a check fails. The crystal itself has a lower form, into which the defect lets it relax. With the atom put back, the supercell of 72 atoms relaxes to 35 meV per atom under the crystal, or 2.55 eV in all. There Nb has moved furthest, by 0.19 Å, and to within 0.1 Å the space group is P2_1/c. That bears only on a much dearer site's figure.", "No site between the atoms was calculated. Each cell was relaxed again after the Cu had been pushed 0.3 Å off its place, so that no symmetry could hold it. That lowered the cell's energy by 0.42 eV for the lone Cu on Nb and 3.63 eV for the lone Cu on O, and the results above are for those forms. A lower form may still have been missed. Zero-point motion and the entropy of vibrations are left out.", "The remaining notes are on the crystal's structure and ground state.", "The crystal lies 51 meV per atom above another structure of this formula, one from the Materials Project in space group I4_1/a."]}, "run_times": {"this_property": ["Choice of a supercell: 3 s on 16 vCPUs (AMD EPYC).", "r²SCAN single point (6 atoms, 2,400 k-points): 11 s on 4 vCPUs (Intel Xeon Platinum 8488C).", "r²SCAN single point, 2 runs (6 atoms, 2,400 k-points): 11 to 12 s each on 4 vCPUs (AMD EPYC).", "r²SCAN single point, 12 runs (72 atoms): from 38 s (16 k-points, spin-polarised) to 14 min (200 k-points, spin-polarised) on 16 vCPUs, summing to 40 min.", "r²SCAN relaxation in a fixed cell, 9 runs (72 atoms, 16 k-points): from 26 s (8 steps) to 2.9 min (27 steps) on 16 vCPUs (AMD EPYC), summing to 13 min.", "Together these used 14 vCPU-hours.", "Its runs, timed or not, include those on the perfect crystal, but not any shared ones behind its elements' energies and its competing phases."]}}